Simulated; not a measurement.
{"formula": "C5H4O3N2", "space_group": "Cmc2_1", "property": "effective masses", "method": {"name": "r²SCAN+rVV10 without spin–orbit coupling or phonons, as the bare bands' conductivity masses, averaged over each edge's carriers at 300 K", "program": "The DFT code and BoltzTraP2 26.3.1"}, "notes": ["A carrier's mass is the harmonic mean over directions.", "The distance to the next band is the least at one k-point, among the states within 0.1 eV of the edge.", "Values are capped at 50 mₑ. A heavier mass is only rough, and the interpolation's noise can make it far too light.", "Coordinates of k are in the reciprocal axes of the conventional cell.", "The remaining notes are on the crystal's structure and ground state.", "In a crystal of molecules, the gap in r²SCAN+rVV10 was typically 35 to 45% narrower than by G₀W₀ in our tests."], "caution": "Some of these results are doubtful; see the notes after them.", "values": {"electron_mass_mₑ": 3.7, "electron_masses_by_direction_mₑ": {"along b": 2.4, "along a": 5.0, "along c": 5.1}, "electron_density_of_states_mass_mₑ": 3.8, "effective_density_of_conduction_states_at_300_K_per_cm3": 1.9e+20, "conduction_bottom_at": "Γ", "distance_to_the_next_conduction_band_eV": 0.0, "hole_mass_mₑ": 12, "hole_masses_by_direction_mₑ": {"along c": 4.9, "along b": 22, "along a": "over 50"}, "hole_density_of_states_mass_mₑ": 19, "effective_density_of_valence_states_at_300_K_per_cm3": 2e+21, "valence_top_at": "zone-boundary point k = (0.5, 0.5, 0)", "distance_to_the_next_valence_band_eV": 0.0}, "structure": {"cell": {"a": 5.944, "b": 6.685, "c": 12.71}, "sites": [["C", "4a", 0, 0.0682, 0], ["C", "4a", 0, 0.1122, 0.1864], ["C", "4a", 0, 0.3178, 0.1784], ["C", "4a", 0, 0.4073, 0.0742], ["C", "4a", 0, 0.432, 0.2747], ["H", "4a", 0, 0.039, 0.2627], ["H", "4a", 0, 0.1607, 0.6086], ["H", "4a", 0, 0.3248, 0.9156], ["H", "4a", 0, 0.3413, 0.3472], ["O", "4a", 0, 0.0408, 0.4234], ["O", "4a", 0, 0.3837, 0.7804], ["O", "4a", 0, 0.4127, 0.5537], ["N", "4a", 0, 0.0069, 0.6022], ["N", "4a", 0, 0.2718, 0.9924]], "relaxed_in": "r²SCAN+rVV10", "starting_structure": "a measured one from the Crystallography Open Database"}, "ground_state": {"method": "r²SCAN+rVV10", "program": "dft", "energy_above_hull_meV_per_atom": 159, "magnetic_order": "none"}, "notes_on_the_results": {"notes": ["Holes, whose edge lies at the zone-boundary point k = (0.5, 0.5, 0): 4.90 mₑ along c, 22.1 along b and 140 along a, with a harmonic mean of 11.7. Their density-of-states mass, with all bands and valleys, is 18.8 mₑ. At the edge's own wavevector, the next band lies 0.14 eV lower. Among the states within 0.1 eV of the edge, that vertical distance falls to zero.", "HSE06 puts the valence top at zone-boundary point k = (0, 1, 0), so the holes' masses may differ from these.", "The remaining notes are on the crystal's structure and ground state.", "Its volume ends 7% smaller than in the measured structure from which it began. The calculation leaves out thermal and zero-point expansion."], "on_the_method": {"known_error": "We have no test on crystals of molecules or on bands as narrow as its electrons' and holes', whose masses depend strongly on the functional, and whose real carriers often hop as small polarons."}}, "run_times": {"this_property": ["r²SCAN+rVV10 single point with band energies, 5 runs (28 atoms, 48 k-points): from 10 s (bands at 46 k-points) to 41 s (bands at 320 k-points) on 16 vCPUs (AMD EPYC), summing to 2.1 min.", "BoltzTraP2, band interpolation and Boltzmann transport (28 atoms, 6 bands, 448 irreducible k-points): 6 s on 4 vCPUs (Intel Xeon).", "Together these used 34 vCPU-minutes."]}}